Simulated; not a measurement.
{"formula": "CrFe", "space_group": "Cmme", "property": "magnetocrystalline anisotropy and orbital moments", "method": {"name": "r²SCAN with spin–orbit coupling, in the projected form, by second variation, summed by tetrahedra", "program": "dft", "known_error": "On 20 ferromagnetic metals in our tests, given their measured structures and orders, it had the measured easy direction for 16 and the anisotropy constant within a factor of two for 10, but another order can reverse its sign. r²SCAN has no unique form for spins that can tilt. On 60 random magnets with small cells, in the DFT code but with smearing, older PAW data and coarser k-meshes, the spin–orbit part in its multicollinear form, which we trust less, differed from the projected form's by a median of 21%, and had the other sign for 6. In the projected form, second variation came within 10% of self-consistent runs for 56 of the 58 of those that had both."}, "notes": ["The anisotropy is for 0 K, and includes the dipolar energy. We haven't tested the orbital moments against measurements.", "The remaining notes are on the crystal's structure and ground state.", "r²SCAN puts the magnetic metals Cr, Fe and Co too low in energy beside many of their compounds, so one that has been made can seem unstable, most of all where that element is among its competing phases.", "r²SCAN can give a metal moments that are too large, or that the real one lacks, and can choose the wrong order."], "caution": "The crystal's structure or ground state is in some doubt; see the notes after the results.", "values": {"anisotropy_constant_MJ_per_m3": 0.23, "anisotropy_energy_meV_per_magnetic_atom": 0.033, "easy_axis": "a", "hard_axis": "c", "direction_is_clear_of_the_k_point_error": true, "orbital_moments_μB": {"spins along a": {"Cr": -0.003, "Fe": 0.046}, "spins along b": {"Cr": -0.002, "Fe": 0.047}}}, "structure": {"cell": {"a": 2.864, "b": 3.963, "c": 8.035}, "sites": [["Cr", "4g", 0, 0.25, 0.1229], ["Fe", "4g", 0, 0.25, 0.6252]], "relaxed_in": "r²SCAN", "starting_structure": "a calculated one from the Alexandria database"}, "ground_state": {"method": "r²SCAN", "program": "dft", "energy_above_hull_meV_per_atom": 192, "magnetic_order": "antiferromagnetic", "kind_of_order_is_decided_in_this_method": false}, "notes_on_the_results": {"notes": ["In the calculated order, spins are parallel out to 6.11 Å, and opposed in 1/3 of the Fe–Fe pairs at 6.18 Å and in none at 6.28 Å. The real crystal's pattern can be another.", "Spin–orbit coupling is added to the collinear state by second variation. In r²SCAN the spin moments within atomic spheres are Cr ±0.26, Fe ±2.59 μB.", "The easiest direction is a. Spins along b cost 0.0334 meV per magnetic atom more, and along c, the hardest, 0.1394. The barrier between the first two is K = 0.235 MJ/m³, to within about 0.013 from the k-points and how they are summed.", "In meV per magnetic atom, the energy along b less that along a is made of +0.041 from spin–orbit coupling in second variation with smearing, +0.000 from removing the smearing and −0.008 from the dipolar fields between the atoms (without a sample's shape). Half the change in each element's spin–orbit energy is Cr −0.033, Fe +0.073. That splits what two elements cause together equally between them, and would add up to the first part if second order were exact.", "Orbital moments are means over a site's atoms, projected on orthogonalised (Löwdin) atomic orbitals, in second variation, and positive where parallel to the atom's spin.", "The dipolar part is summed over the spin density of the run without spin–orbit coupling. It leaves out each atom's field on itself, taking an atom to be all the points that lie nearest to it. With touching spheres as the atoms, it would be −0.009 meV per magnetic atom, in place of −0.008.", "In its projected form, r²SCAN sees the spin density only along the direction that is being tested, so a tilt of the spins away from that direction has no exchange field.", "The finest k-mesh has 3,840 points. The directions' energies are summed on it by tetrahedra, which have no smearing but converge more slowly with the k-mesh. The density, the spin and orbital moments and the elements' shares have a Gaussian smearing of 0.1 eV. The PAW data and the cutoff, of 561 eV, are the defaults of the DFT code.", "The remaining notes are on the crystal's structure and ground state.", "The magnetic order is undecided, since the lowest states are too close to rank with confidence."]}, "run_times": {"this_property": ["r²SCAN single point (8 atoms, 480 k-points, spin-polarised): 20 s on 4 vCPUs (Intel Xeon).", "NumPy and SciPy, dipolar sum over the spin density: 2 s on 4 vCPUs (Intel Xeon).", "r²SCAN single point with force-theorem magnetic anisotropy, continued from the converged state (8 atoms, 480 k-points, 3,840-point k-mesh for the non-self-consistent bands, spin-polarised): 6.2 min on 4 vCPUs (Intel Xeon).", "Together these used 26 vCPU-minutes."]}}